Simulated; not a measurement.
{"material": "Cmcm V₂B₃(010) on P6/mmm TaB₂(10-11)", "family": "joints between two conductors", "design": {"substrate": "TaB2", "film": "V2B3", "fit": 1}, "method": "One abrupt interface between two stoichiometric slabs in vacuum, at 0 K, with the film strained to the substrate. Indices are on the axes of each space group's standard setting. Each crystal was relaxed beforehand in r²SCAN+rVV10 in VASP. The learned potential PET-MAD ranked its faces and endings, and with D3 chose the arrangement, and but for magnetic metals and some other magnets set the film's thinning and inner displacements and each slab's far face, which DFT holds as they are. r²SCAN+rVV10 in our DFT code (PAW, 480 eV, dipole correction) relaxed up to 6 Å on each side of the interface, and the same atoms of each slab alone, for up to three pairs of endings. The values are those of the pair with the highest work of separation less the cost of its two cuts, which is the potential's less what the bare slabs gain in DFT.", "check_against_measurements": {"summary": "The works were compared with published values for 30 pairs. The 6 pairs of solid elements, whose values rest on estimated surface energies, were 0.27 J/m² off (root mean square), but the 24 of a metal on a carbide, nitride or boride, mostly measured as liquid drops and then raised by 28% (the median by which the solid metals' calculated surface energies exceed their liquids' measured surface tensions), were 1.3 J/m² too high on average, and their differences hardly beat predicting none (1.15 against 1.26 J/m²). The work functions of 41 faces, nearly all of elements, were 0.31 eV off, and 0.11 eV too low on average. Works between other compounds, and the distance, are unchecked. About a fifth of the library was added after this comparison: most of its magnets, ordered alloys and semimetals, every crystal of over 24 atoms, and those with Pr, Nd or a noble gas.", "properties": {"work of separation": {"bar": "missed, with an error in a change of 1.18 J/m², against a bar of 0.45 and 1.44 for predicting no change", "least_change_taken_as_resolved": "1.45 J/m²"}, "contact potential": {"bar": "missed, with an error in a change of 0.41 eV, against a bar of 0.30 and 0.82 for predicting no change", "least_change_taken_as_resolved": "0.45 eV"}}}, "warnings": ["Nothing tests how far the two crystals would react in time, or whether this interface could be grown. Other faces, endings or oxygen contents can give very different values."], "substrate": {"formula": "TaB2", "space_group": "P6/mmm", "lattice_lengths_A": [3.082, 3.082, 3.31], "face": "(10-11)", "cells_in_the_ending": 1, "outer_planes_before_relaxing": "B, Ta at 0.3 Å, B at 0.7 Å, B at 2.1 Å", "on_the_relaxed_bare_face": "each element's outermost atom lies at a depth of 0.0 Å for B and 0.4 Å for Ta", "bare_work_function_eV": 4.53}, "film": {"formula": "V2B3", "space_group": "Cmcm", "lattice_lengths_A": [3.02, 18.328, 2.968], "face": "(010)", "cells_in_the_ending": 1, "outer_planes_before_relaxing": "V, B at 0.7 Å, B at 1.6 Å, V at 2.5 Å", "on_the_relaxed_bare_face": "each element's outermost atom lies at a depth of 0.0 Å for V and 0.5 Å for B", "note": "The lattice lengths are the unstrained crystal's, and the bare levels the strained film's.", "bare_work_function_eV": 4.21}, "fit": "3 cells of V₂B₃(010) on 2 of TaB₂(10-11), with [100] along [1-210], in 26.2 Å² and 96 atoms; the film is strained by +2.0% and −4.5% in the plane and +0.4% along its normal", "values": {"work_of_separation_J_per_m2": 4.31, "shortest_distance_across_A": 2.2, "contact_potential_eV": -0.32}, "standard_errors": {}, "definitions": {"work_of_separation_J_per_m2": "The energy to part the interface into two relaxed slabs, with the film still strained.", "shortest_distance_across_A": "The shortest distance between an atom of the substrate and one of the film.", "contact_potential_eV": "The film's work function less the substrate's, on the bare faces that join."}, "search": ["the learned potential PET-MAD, with D3's dispersion, relaxed 32 placings, and has a work of separation of 4.88 J/m² for this one", "TaB₂ ends, before relaxing and in one cell of its face, in B, Ta at 0.3 Å, B at 0.7 Å, B at 2.1 Å", "V₂B₃ ends, before relaxing and in one cell of its face, in V, B at 0.7 Å, B at 1.6 Å, V at 2.5 Å"], "other_endings": [], "bonding": "shortest distance across 2.20 Å (V–B, the film's atom first); contacts within 1.17 times their covalent radii and 0.7 Å of both atoms' shortest: V–B 19.1 per nm² at 2.20–2.40 Å, V–Ta 11.4 per nm² at 2.59–2.82 Å, B–Ta 3.8 per nm² at 2.79 Å", "structure": {"cell_A": [[3.082, 0.0, 0.0], [0.0, 8.505, 0.0], [0.0, 0.0, 43.2]], "symbols": "B Ta B B Ta B B Ta B B Ta B B Ta B B Ta B B Ta B B Ta B B Ta B B Ta B B Ta B B Ta B V B B V B B V B B V V B B V B B V B B V V B B V B B V B B V V B B V B B V B B V V B B V B B V B B V V B B V B B V B B V", "substrate_atoms": 36, "positions_from_the_learned_potential_A": [[0.0, 1.84, 6.88], [1.54, 0.06, 7.28], [1.54, 2.49, 7.15], [1.54, 3.59, 8.92], [0.0, 1.77, 9.27], [0.0, 4.18, 9.6], [1.54, 1.07, 10.99], [1.54, 3.48, 11.33], [0.0, 1.63, 11.68], [3.08, 2.75, 13.07], [1.54, 0.89, 13.42], [1.54, 3.3, 13.74], [3.08, 0.17, 15.17], [3.08, 2.57, 15.45], [1.54, 0.73, 15.87], [1.54, 1.91, 17.24], [3.08, 0.1, 17.61], [3.08, 2.5, 17.84], [1.54, 6.09, 6.88], [0.0, 4.31, 7.28], [0.0, 6.74, 7.15], [0.0, 7.84, 8.92], [1.54, 6.02, 9.27], [1.54, 8.43, 9.6], [0.0, 5.32, 10.99], [0.0, 7.73, 11.33], [1.54, 5.88, 11.68], [1.54, 7.0, 13.07], [3.08, 5.16, 13.39], [3.08, 7.55, 13.78], [1.54, 4.45, 15.09], [1.54, 6.84, 15.51], [3.08, 5.04, 15.79], [3.08, 6.09, 17.34], [1.54, 4.27, 17.39], [1.54, 6.65, 17.96], [3.08, 0.8, 36.32], [1.54, 2.21, 35.84], [1.54, 0.8, 34.84], [0.0, 2.21, 33.92], [1.54, 0.8, 33.11], [1.54, 2.21, 32.23], [3.08, 0.8, 31.38], [1.54, 2.21, 30.51], [1.54, 0.8, 29.55], [3.08, 2.21, 28.91], [1.54, 0.8, 27.24], [3.08, 2.21, 26.6], [0.0, 0.8, 25.64], [1.54, 2.21, 24.77], [0.0, 0.81, 23.92], [0.0, 2.21, 23.01], [1.54, 0.81, 22.18], [0.0, 2.21, 21.25], [0.0, 0.77, 20.33], [1.54, 2.21, 19.55], [3.08, 3.63, 36.32], [1.54, 5.05, 35.84], [1.54, 3.63, 34.84], [0.0, 5.05, 33.92], [1.54, 3.63, 33.11], [1.54, 5.05, 32.23], [3.08, 3.63, 31.38], [1.54, 5.05, 30.51], [1.54, 3.63, 29.55], [3.08, 5.05, 28.91], [1.54, 3.63, 27.24], [3.08, 5.05, 26.6], [0.0, 3.63, 25.64], [1.54, 5.05, 24.77], [0.0, 3.62, 23.92], [0.0, 5.04, 23.07], [1.54, 3.62, 22.18], [0.0, 5.04, 21.37], [3.08, 3.66, 20.4], [1.54, 5.15, 19.81], [3.08, 6.47, 36.32], [1.54, 7.88, 35.84], [1.54, 6.47, 34.84], [0.0, 7.88, 33.92], [1.54, 6.47, 33.11], [1.54, 7.88, 32.23], [3.08, 6.47, 31.38], [1.54, 7.88, 30.51], [1.54, 6.46, 29.55], [3.08, 7.88, 28.91], [1.54, 6.47, 27.24], [3.08, 7.88, 26.6], [0.0, 6.47, 25.64], [1.54, 7.88, 24.77], [0.0, 6.47, 23.94], [0.0, 7.89, 23.06], [1.54, 6.46, 22.25], [0.0, 7.91, 21.36], [3.08, 6.47, 20.52], [1.54, 7.82, 19.84]], "relaxed_positions_A": [[0.0, 1.84, 6.88], [1.54, 0.06, 7.28], [1.54, 2.49, 7.15], [1.54, 3.59, 8.92], [0.0, 1.77, 9.27], [0.0, 4.18, 9.6], [1.54, 1.07, 10.99], [1.54, 3.48, 11.33], [0.0, 1.63, 11.68], [3.08, 2.75, 13.07], [1.54, 0.91, 13.42], [1.54, 3.31, 13.76], [3.08, 0.18, 15.18], [3.08, 2.56, 15.47], [1.54, 0.73, 15.9], [1.54, 1.93, 17.28], [3.08, 0.09, 17.62], [3.08, 2.53, 17.89], [1.54, 6.09, 6.88], [0.0, 4.31, 7.28], [0.0, 6.74, 7.15], [0.0, 7.84, 8.92], [1.54, 6.02, 9.27], [1.54, 8.43, 9.6], [0.0, 5.32, 10.99], [0.0, 7.73, 11.33], [1.54, 5.88, 11.68], [1.54, 7.0, 13.07], [3.08, 5.16, 13.39], [3.08, 7.56, 13.79], [1.54, 4.45, 15.11], [1.54, 6.85, 15.51], [3.08, 5.03, 15.81], [3.08, 6.15, 17.3], [1.54, 4.31, 17.39], [1.54, 6.65, 17.99], [3.08, 0.79, 36.38], [1.54, 2.2, 35.89], [1.54, 0.79, 34.89], [0.0, 2.21, 33.97], [1.54, 0.79, 33.17], [1.54, 2.21, 32.28], [3.08, 0.79, 31.43], [1.54, 2.21, 30.56], [1.54, 0.79, 29.6], [3.08, 2.21, 28.96], [1.54, 0.79, 27.29], [3.08, 2.21, 26.65], [-0.0, 0.79, 25.69], [1.54, 2.21, 24.82], [0.0, 0.8, 23.97], [0.0, 2.2, 23.05], [1.54, 0.8, 22.22], [0.0, 2.19, 21.28], [0.0, 0.76, 20.33], [1.54, 2.2, 19.59], [3.08, 3.62, 36.38], [1.54, 5.04, 35.89], [1.54, 3.62, 34.89], [0.0, 5.04, 33.97], [1.54, 3.62, 33.17], [1.54, 5.04, 32.28], [3.08, 3.62, 31.43], [1.54, 5.04, 30.56], [1.54, 3.62, 29.6], [3.08, 5.04, 28.96], [1.54, 3.62, 27.29], [3.08, 5.04, 26.65], [-0.0, 3.62, 25.69], [1.54, 5.04, 24.82], [0.0, 3.61, 23.97], [0.0, 5.03, 23.1], [1.54, 3.61, 22.22], [0.0, 5.02, 21.39], [3.08, 3.64, 20.41], [1.54, 5.12, 19.85], [3.08, 6.46, 36.38], [1.54, 7.87, 35.89], [1.54, 6.46, 34.89], [0.0, 7.88, 33.97], [1.54, 6.46, 33.17], [1.54, 7.88, 32.28], [3.08, 6.46, 31.43], [1.54, 7.88, 30.56], [1.54, 6.46, 29.6], [3.08, 7.88, 28.96], [1.54, 6.46, 27.29], [3.08, 7.88, 26.65], [-0.0, 6.46, 25.69], [1.54, 7.88, 24.82], [0.0, 6.46, 23.98], [0.0, 7.89, 23.1], [1.54, 6.46, 22.29], [0.0, 7.9, 21.38], [3.08, 6.46, 20.53], [1.54, 7.82, 19.86]], "largest_force_eV_per_A": 0.014}, "run_times": ["structure search with the learned potential PET-MAD and D3 (96 atoms): 116 s on 16 vCPUs (AMD EPYC).", "r²SCAN+rVV10 relaxation of a slab in our DFT code, 3 runs (36 to 96 atoms): 69 to 130 s each on 16 vCPUs (AMD EPYC, Intel Xeon).", "r²SCAN+rVV10 single point of a slab in our DFT code, 3 runs (36 to 96 atoms): 15 to 178 s each on 16 vCPUs (AMD EPYC, Intel Xeon)."]}